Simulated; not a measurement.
{"formula": "La3Au4Zn4", "space_group": "Immm", "property": "surface energy and work function", "of": {"face": "(0 1 1)", "termination": "LaZn, with Au at 0.39 Å beneath it as cut"}, "method": {"name": "r²SCAN on a slab", "program": "dft", "known_error": "In our r²SCAN tests, work functions were 0.2 eV too low on average and up to 0.7 (37 faces of 16 crystals), and five elements' mean surface energies within 21% of measurement; compounds' are untested."}, "notes": ["The surface stress is rough: in our test on one face of a metal, it went from 0.8 to 1.9 N/m with the mesh and the thickness.", "The slab is bare and stoichiometric. A learned potential (PET-OMat) chose its cut and starting positions, from which r²SCAN relaxed it. A reconstruction may have been missed, and no other thickness was tried.", "The values leave out spin–orbit coupling."], "structure": {"cell": {"a": 4.405, "b": 7.321, "c": 14.788}, "sites": [["La", "2a", 0, 0, 0], ["La", "4j", 0.5, 0, 0.3672], ["Au", "4h", 0, 0.197, 0.5], ["Au", "4i", 0, 0, 0.2158], ["Zn", "8l", 0, 0.314, 0.3294]], "relaxed_in": "r²SCAN", "starting_structure": "a calculated one from the Alexandria database", "slab": {"atoms": 22, "thickness_A": 13.1, "surface_cell": {"a": 4.41, "b": 8.54, "gamma": 75.1}}}, "values": {"surface_energy_J_per_m2": 0.93, "work_function_eV": 3.04, "tensile_surface_stress_averaged_over_directions_N_per_m": 0.5, "outer_atoms_move_out_from_slab_middle_A": {"Zn": -0.25, "La": -0.15}}, "ground_state": {"method": "r²SCAN", "program": "dft", "energy_above_hull_meV_per_atom": 4, "magnetic_order": "none"}, "notes_on_the_results": {"notes": ["The cut breaks 11.0 La–Au (3.28 Å), 11.0 La–Zn (3.23 Å), 5.5 Au–Zn (2.85 Å), 2.8 Au–Au (2.88 Å) and 2.8 La–La (3.93 Å) bonds per nm², for the two new faces together."]}, "run_times": {"this_property": ["The learned potential PET-OMat, first guess at the structure, which DFT may not use (11 atoms): 11 s on 4 vCPUs (AMD EPYC).", "The learned potential PET-OMat, screening and relaxations of candidate slabs, 4 runs (at most 112 atoms): from 33 s (1 face) to 5.3 min (13 faces) on 16 vCPUs, summing to 7.2 min.", "r²SCAN relaxation in a fixed cell, 4 runs (cell with vacuum): from 22 s (22 atoms, 45 k-points, 4 steps) to 1.7 min (55 atoms, 15 k-points, 5 steps) on 16 vCPUs (Intel Xeon), summing to 3.7 min.", "r²SCAN single point, 7 runs: from 43 s (22 atoms, 104 k-points, cell with vacuum) to 95 s (55 atoms, 32 k-points, cell with vacuum) on 16 vCPUs (Intel Xeon), summing to 7.2 min.", "Together these used 4.8 vCPU-hours.", "These runs were for 4 cuts of its faces together."]}}